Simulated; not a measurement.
{"formula": "Cs3Cd2MnF9", "space_group": "P-3m1", "property": "effective masses", "method": {"name": "r²SCAN+U without spin–orbit coupling or phonons, as the bare bands' conductivity masses, averaged over each edge's carriers at 300 K", "program": "The DFT code and BoltzTraP2 26.3.1", "known_error": "We have no test on magnets, whose masses depend strongly on the functional and the U."}, "notes": ["A carrier's mass is the harmonic mean over directions.", "The distance to the next band is the least at one k-point, among the states within 0.1 eV of the edge.", "The masses are averaged over magnetic domains.", "The moments are held in their order, which a real crystal may have lost at 300 K. Another order, even of nearly the same energy, can halve or double a heavy mass.", "These masses can depend strongly on the U, and with the same U two codes differed by a quarter in one of our tests. Real carriers in such a crystal may hop as small polarons, which are left out.", "The remaining notes are on the crystal's structure and ground state.", "In our tests on five chlorides and bromides, the gap in r²SCAN with a U was up to 1.5 eV too narrow. We have tested no fluoride, whose gap may be several eV too narrow.", "r²SCAN+U can choose the wrong magnetic order, or give one to a crystal that really has none."], "structure": {"cell": {"a": 6.256, "c": 7.666}, "sites": [["Cs", "1a", 0, 0, 0], ["Cs", "2d", "1/3", "2/3", 0.3322], ["Cd", "2d", "1/3", "2/3", 0.8266], ["Mn", "1b", 0, 0, 0.5], ["F", "3e", 0.5, 0, 0], ["F", "6i", 0.1619, 0.8381, 0.6604]], "relaxed_in": "r²SCAN+U (U = 1.7 eV on Mn)", "starting_structure": "a calculated one from the Alexandria database"}, "values": {"electron_mass_mₑ": 0.48, "electron_masses_by_direction_mₑ": {"in the ab plane": 0.47, "along c": 0.5}, "electron_density_of_states_mass_mₑ": 0.47, "effective_density_of_conduction_states_at_300_K_per_cm3": 8.2e+18, "distance_to_the_next_conduction_band_of_its_spin_eV": 1.55, "hole_mass_mₑ": 2.9, "hole_masses_by_direction_mₑ": {"in the ab plane": 2.4, "along c": 5.0}, "hole_density_of_states_mass_mₑ": 4.3, "effective_density_of_valence_states_at_300_K_per_cm3": 2.2e+20, "distance_to_the_next_valence_band_of_its_spin_eV": 0.08}, "ground_state": {"method": "r²SCAN+U", "program": "dft", "energy_above_hull_meV_per_atom": 0, "magnetic_order": "antiferromagnetic"}, "notes_on_the_results": {"notes": ["The magnetic cell is twice as large as the crystal's primitive cell. That folds the bands, so the next band can be the same one, brought from another wavevector."]}, "run_times": {"this_property": ["r²SCAN+U single point with band energies, 6 runs (30 atoms, 72 k-points, spin-polarised): from 26 s (bands at 1 k-point) to 4.2 min (bands at 320 k-points) on 16 vCPUs (Intel Xeon), summing to 12 min.", "BoltzTraP2, band interpolation and Boltzmann transport (30 atoms, 6 bands, 470 irreducible k-points): 7 s on 4 vCPUs (AMD EPYC).", "Together these used 3.1 vCPU-hours."]}}